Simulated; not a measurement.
{"formula": "RbTmBeS3", "space_group": "Cmcm", "property": "relaxed structure and formation energy", "method": {"name": "r²SCAN", "program": "our DFT code", "known_error": "On compounds of trivalent lanthanides with 4f in the core in our tests, it missed measured volumes by 1.5% and five formation enthalpies by 0.1 eV per atom on average. Its competing phases and elements may have used any of our builds. Put on one zero, their energies agreed within 0.13 meV per atom in nine of ten, but about one magnetic run in fifty ended in another state."}, "notes": ["A learned potential took the relaxation's first steps, and DFT finished it. No distortion of lower symmetry was looked for, except any that an order of spins or orbitals brings, so the crystal may be unstable against one.", "The hull is built from a list of measured and predicted phases of these elements, in the same method. Most of those were relaxed by a learned potential and then loosely by DFT, which in a few left the potential's cell as it was.", "A label such as S1 counts that element's sites, in the structure's order.", "The formation energy is relative to bcc Rb, hcp Tm (taken without spin, though weak 5d moments would lower that metal by about 25 meV per atom in r²SCAN with 4f frozen), hcp Be and orthorhombic S₈.", "Our list of phases has no other structure of this formula, so none was compared.", "Tm is calculated as trivalent, with its 4f electrons held in the core, so their moment and levels are left out. Its PAW file is pslibrary's, regenerated with an added f projector that was set by agreement with VASP.", "Holding 4f in the core leaves false steps in formation energy from one lanthanide to the next. The energy above the hull mostly cancels these steps. A frozen 4f shell overstates the lanthanides' contraction. In our r²SCAN tests against measured cells, insulators' volumes were typically 2% too large with Pr or Nd and 1 to 2% too small with Dy to Tm, against 0.5% too large with Y, La or Lu. Tm's empty 4f level may really lie below the conduction band, and narrow the gap.", "The gap in r²SCAN is usually too narrow, unless a real 4f level lies inside it."], "structure": {"cell": {"a": 3.838, "b": 14.665, "c": 10.256}, "sites": [["Rb", "4c", 0, 0.2614, 0.25], ["Tm", "4a", 0, 0, 0], ["Be", "4c", 0, 0.5409, 0.25], ["S", "4c", 0, 0.9512, 0.25], ["S", "8f", 0, 0.3849, 0.5769]], "relaxed_in": "r²SCAN", "before_relaxation": {"source": "a calculated one from the Open Quantum Materials Database", "space_group": "Cmcm", "cell": {"a": 3.834, "b": 14.82, "c": 10.313}, "sites": [["Rb", "4c", 0, 0.2584, 0.25], ["Tm", "4a", 0, 0, 0], ["Be", "4c", 0, 0.5384, 0.25], ["S", "4c", 0, 0.9501, 0.25], ["S", "8f", 0, 0.3864, 0.5789]]}}, "values": {"formation_energy_eV_per_atom": -1.824, "energy_above_hull_meV_per_atom": 22, "band_gap_eV": 3.07, "gap_is_direct": false, "least_direct_gap_eV": 3.15, "density_g_per_cm3": 4.14, "volume_Å3_per_atom": 24.05, "magnetic_order_without_4f_moments": "none", "dimensions_of_bonding": 3, "is_polar": false, "nearest_neighbours_Å": {"Be–S": 2.08, "Tm–S": 2.66, "Rb–S": 3.38}, "neighbours": {"Rb": "8 S (6 at 3.38 and 2 at 3.81 Å) and 2 Be at 3.76 Å [1 more S at 4.55 Å]", "Tm": "6 S (2 at 2.66 and 4 at 2.67 Å) [TmS₆ octahedron, angles 83 to 97°]", "Be": "4 S (2 at 2.08 and 2 at 2.33 Å) [BeS₄ tetrahedron, uneven bonds, angles 107 to 117°]", "S1": "2 Be at 2.33 Å (111° apart), 2 Tm at 2.66 Å and 2 Rb at 3.38 Å", "S2": "1 Be at 2.08 Å, 2 Tm at 2.67 Å and 3 Rb (2 at 3.38 and 1 at 3.81 Å)"}, "shortest_distances_of_other_pairs_Å": {"Tm–Be": 3.26, "Rb–Rb": 3.84, "Tm–Tm": 3.84, "Be–Be": 3.84}, "lowest_mixture_of_other_formulas": [{"formula": "RbTmS2", "space_group": "R-3m", "share_of_atoms": 0.667, "formation_energy_eV_per_atom": -2.159, "structure_is_from": "the Materials Project"}, {"formula": "BeS", "space_group": "F-43m", "share_of_atoms": 0.333, "formation_energy_eV_per_atom": -1.222, "structure_is_from": "the Materials Project"}], "energy_above_that_mixture_meV_per_atom": 22}, "notes_on_the_results": {"notes": ["Through its 6 S, Tm shares edges with 2 Tm and 4 Be, and corners with 2 Tm (Tm–S–Tm 149°). Through its 4 S, Be shares edges with 4 Tm, and corners with 2 Be (Be–S–Be 111°). That count leaves out Rb.", "No moments survive from a start with parallel spins.", "The band gap is indirect, from Γ to the zone-boundary point k = (0, 1, 0). The least direct gap lies at the zone-boundary point k = (0, 1, 0). Here k is in the reciprocal axes of the conventional cell."]}, "run_times": {"relaxation_and_ground_state": ["The learned potential PET-OMat, first guess at the structure, which DFT may not use (12 atoms): 10 s on 4 vCPUs (AMD EPYC).", "Our DFT code, r²SCAN single point, 2 runs (12 atoms): 19 s (144 k-points) and 23 s (48 k-points, spin-polarised) on 4 vCPUs (Intel Xeon).", "Our DFT code, r²SCAN relaxation (12 atoms, 48 k-points, 5 steps): 26 s on 4 vCPUs (Intel Xeon).", "Our DFT code, r²SCAN single point with band energies (12 atoms, 48 k-points, bands at 66 k-points): 9 s on 16 vCPUs (Intel Xeon).", "Our DFT code, r²SCAN single point with band energies (12 atoms, 48 k-points, bands at 17 k-points): 19 s on 4 vCPUs (Intel Xeon).", "Together these used 8.9 vCPU-minutes."]}}